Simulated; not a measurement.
{"conductor": "Al (fcc)", "boundary": "Σ3 (111)[1-10] symmetric tilt boundary (the coherent twin)", "disorientation_deg": 60.0, "guest": "O", "series": ["The resistance that guests add to the Σ3 (111)[1-10] symmetric tilt boundary of Al (fcc)", "The resistance that O adds to conductors' grain boundaries"], "method": "Landauer transmission at zero bias between two semi-infinite perfect crystals, from plane-wave PAW DFT in our DFT code, in r²SCAN, PBEsol and LAK (the meta-GGA of Lebeda, Aschebrock and Kümmel), all on one structure. The junction's potential comes from a slab of 47 atoms, with about 15 Å or more of each crystal, k-points that span 38 Å or more, a Gaussian smearing of 0.1 eV and no search for lower electronic states. Each crystal's potential comes from a bulk run of its own. The plane waves fade out smoothly around 540 eV in r²SCAN, 510 eV in PBEsol and 570 eV in LAK. The conductance per area, G, is averaged over the electrons' energies at 300 K, with the atoms at rest, and is summed over 749 inequivalent k-points in r²SCAN, which the program refined. With G₁ and G₂ the perfect crystals' ballistic conductances, the specific resistance is 1/G − (1/G₁ + 1/G₂)/2, a formula that takes the arriving electrons' directions to be randomised. 1 fΩ m² is 10⁻¹⁵ Ω m². Those sizes and methods are of the cell with 7.24 guests per nm². The clean boundary has the same cutoffs, in its own repeat.", "structure_found_by": "The clean boundary is flat, ordered and at 0 K. 4,520 trials on interatomic potentials, ranked by the learned potential PET-MAD, proposed its forms. r²SCAN relaxed the best in a periodic bicrystal, whose boundaries are about 14 Å apart, and this is the lowest that ended soundly, or the simplest that ties with it. It was then set between two perfect crystals at r²SCAN's lattice, which were held at the offset of that bicrystal's grains, and r²SCAN relaxed the 21 Å between them again, in a slab with about 7 Å or more of each. At 1.21 guests per nm², a learned potential proposed the guest's sites, r²SCAN relaxed 6 of them, and the lowest sound one was taken. Each denser cell starts from that site in a smaller repeat, with no new search, so it needn't be the lowest form at its coverage, and whether it would form wasn't calculated. Every cell was relaxed as a bicrystal with guests at one of its two boundaries, whose grains could part and slide, and then between perfect crystals as the clean one was. The guests are an ordered array, and not a random one. The dilute guest had no moment over 0.1 μB, so no cell has spin.", "tests": "On 15 ordered grain boundaries in 11 conductors, 25 Å of each crystal in the slab changed the resistance by at most 0.5%. Relaxing a region about 10 Å thicker around each of those boundaries changed its resistance by at most 2%. As a second code, SIESTA with TBtrans repeated 200 of our smaller ordered boundaries in PBEsol, on the same structures and by the same formula. Of those, 95 had a guest, and 183 were drawn at random. It gave no result on 2 more. Our DFT code's whole resistance differed from SIESTA's by a median 1.3%, and by at most 20%. In seven null tests, in which the guest was the host's own atom in a shaken supercell, the resistance came within 1.5% of the clean boundary's, and our margin for a real change is twice that. Without the refined run, what the guests add in the main method moved by a median 0.2% of the clean boundary's resistance, and by at most 3%, in 51 cells of 19 cases. A null test at copper's coherent twin was then 3.6% off, so without that run the margin is 7% at a boundary that reflects under a tenth.", "lab_check": "We found no usable measurement of what a known amount of an impurity adds to a boundary's resistance. On elemental metals' clean boundaries this method missed its lab check, as in earlier studies, since real polycrystals resisted up to several times as much.", "the_dilute_site": {"about": "In r²SCAN, PBEsol and RPBE, on r²SCAN's structures, scaled to each method's lattice, at a fixed length and at 0 K. A negative energy favours the boundary over the guest's lowest site in the bulk. In 20 tests, twice the area moved such an energy by about 0.04 eV on average (3 to 6% of the mean size), and by 0.2 eV at most. The lab check above isn't of these energies.", "sort": "an added atom", "distance_from_the_boundary's_plane_A": 1.71, "segregation_energy_eV": {"r²SCAN": -0.01, "PBEsol": -0.01, "RPBE": -0.01}}, "by_coverage": [{"guests_per_nm2": 1.21, "guests'_spacing_along_their_rows_and_between_those_A": [9.8, 8.4], "doubts": ["Some of these results are doubtful; see the notes after them."], "results": {"r²SCAN": {"specific_resistance_fOhm_m2": 0.187, "conductance_per_fOhm_m2": 1.108, "perfect_crystal's_ballistic_conductance_per_fOhm_m2": 1.4, "percent_of_channels_reflected": 20.8, "program's_estimate_of_the_k_sum's_error_in_the_conductance_percent": 0.6}, "PBEsol": {"specific_resistance_fOhm_m2": 0.174, "conductance_per_fOhm_m2": 1.172, "perfect_crystal's_ballistic_conductance_per_fOhm_m2": 1.47, "percent_of_channels_reflected": 20.3, "program's_estimate_of_the_k_sum's_error_in_the_conductance_percent": 0.6}, "LAK": {"specific_resistance_fOhm_m2": 0.192, "conductance_per_fOhm_m2": 1.086, "perfect_crystal's_ballistic_conductance_per_fOhm_m2": 1.37, "percent_of_channels_reflected": 20.9, "program's_estimate_of_the_k_sum's_error_in_the_conductance_percent": 0.5}}, "clean_boundary's_specific_resistance_fOhm_m2": {"r²SCAN": 0.136, "PBEsol": 0.132, "LAK": 0.134}, "added_resistance_fOhm_m2": {"r²SCAN": 0.052, "PBEsol": 0.042, "LAK": 0.058}, "added_as_percent_of_the_clean": {"r²SCAN": 38, "PBEsol": 32, "LAK": 43}, "agreement": "All 3 methods with a value have it raise the resistance, by 32% to 43%.", "in_r²SCAN": {"guest's_neighbours_within_1.25_times_its_shortest_bonds_A": {"Al": [1.86, 1.87, 1.87, 1.87]}, "widening_over_the_clean_boundary_A": 0.04, "grains'_slide_from_the_start_A": 0.0, "largest_change_in_a_distance_under_3.5_A_from_the_start_A": 0.02, "guest's_Bader_charge_e": "left out, as the program doubted its basins"}, "notes_on_the_results": {"doubts": ["In r²SCAN and PBEsol and LAK this cell or the clean one lacks the second, refined self-consistent run, so their difference is less sure."]}}, {"guests_per_nm2": 2.89, "guests'_spacing_along_their_rows_and_between_those_A": [4.9, 7.1], "doubts": ["Some of these results are doubtful; see the notes after them."], "results": {"r²SCAN": {"specific_resistance_fOhm_m2": 0.282, "conductance_per_fOhm_m2": 1.002, "perfect_crystal's_ballistic_conductance_per_fOhm_m2": 1.4, "percent_of_channels_reflected": 28.3, "program's_estimate_of_the_k_sum's_error_in_the_conductance_percent": 0.7}, "PBEsol": {"specific_resistance_fOhm_m2": 0.258, "conductance_per_fOhm_m2": 1.068, "perfect_crystal's_ballistic_conductance_per_fOhm_m2": 1.47, "percent_of_channels_reflected": 27.5, "program's_estimate_of_the_k_sum's_error_in_the_conductance_percent": 0.7}, "LAK": {"specific_resistance_fOhm_m2": 0.294, "conductance_per_fOhm_m2": 0.978, "perfect_crystal's_ballistic_conductance_per_fOhm_m2": 1.37, "percent_of_channels_reflected": 28.8, "program's_estimate_of_the_k_sum's_error_in_the_conductance_percent": 0.8}}, "clean_boundary's_specific_resistance_fOhm_m2": {"r²SCAN": 0.136, "PBEsol": 0.132, "LAK": 0.134}, "added_resistance_fOhm_m2": {"r²SCAN": 0.147, "PBEsol": 0.126, "LAK": 0.16}, "added_as_percent_of_the_clean": {"r²SCAN": 108, "PBEsol": 96, "LAK": 119}, "agreement": "All 3 methods with a value have it raise the resistance, by 96% to 119%.", "in_r²SCAN": {"guest's_neighbours_within_1.25_times_its_shortest_bonds_A": {"Al": [1.86, 1.87, 1.87, 1.87]}, "widening_over_the_clean_boundary_A": 0.09, "grains'_slide_from_the_start_A": 0.01, "largest_change_in_a_distance_under_3.5_A_from_the_start_A": 0.16, "guest's_Bader_charge_e": "left out, as the program doubted its basins"}, "notes_on_the_results": {"doubts": ["In r²SCAN and PBEsol and LAK this cell or the clean one lacks the second, refined self-consistent run, so their difference is less sure."]}}, {"guests_per_nm2": 7.24, "guests'_spacing_along_their_rows_and_between_those_A": [2.8, 4.9], "doubts": ["Some of these results are doubtful; see the notes after them."], "results": {"r²SCAN": {"specific_resistance_fOhm_m2": 0.817, "conductance_per_fOhm_m2": 0.6522, "perfect_crystal's_ballistic_conductance_per_fOhm_m2": 1.4, "percent_of_channels_reflected": 53.3, "program's_estimate_of_the_k_sum's_error_in_the_conductance_percent": 0.6}, "PBEsol": {"specific_resistance_fOhm_m2": 0.762, "conductance_per_fOhm_m2": 0.6936, "perfect_crystal's_ballistic_conductance_per_fOhm_m2": 1.47, "percent_of_channels_reflected": 52.8, "program's_estimate_of_the_k_sum's_error_in_the_conductance_percent": 0.7}, "LAK": {"specific_resistance_fOhm_m2": 0.853, "conductance_per_fOhm_m2": 0.6313, "perfect_crystal's_ballistic_conductance_per_fOhm_m2": 1.37, "percent_of_channels_reflected": 53.9, "program's_estimate_of_the_k_sum's_error_in_the_conductance_percent": 0.6}}, "clean_boundary's_specific_resistance_fOhm_m2": {"r²SCAN": 0.136, "PBEsol": 0.132, "LAK": 0.134}, "added_resistance_fOhm_m2": {"r²SCAN": 0.681, "PBEsol": 0.63, "LAK": 0.719}, "added_as_percent_of_the_clean": {"r²SCAN": 501, "PBEsol": 479, "LAK": 535}, "agreement": "All 3 methods with a value have it raise the resistance, by 479% to 535%.", "in_r²SCAN": {"guest's_neighbours_within_1.25_times_its_shortest_bonds_A": {"Al": [1.88, 1.89, 1.89, 1.94]}, "widening_over_the_clean_boundary_A": 0.4, "grains'_slide_from_the_start_A": 0.02, "largest_change_in_a_distance_under_3.5_A_from_the_start_A": 0.41, "guest's_Bader_charge_e": "left out, as the program doubted its basins"}, "notes_on_the_results": {"doubts": ["In r²SCAN and PBEsol and LAK this cell or the clean one lacks the second, refined self-consistent run, so their difference is less sure."]}}], "the_boundary": {"about": "In r²SCAN, for the clean boundary in the periodic bicrystal. A bond joins atoms within 3.41 Å. An atom is disturbed if its neighbours lie, as a root mean square, over a tenth of the shortest bond from their places in either grain. So small an energy is sensitive to the k-points. ", "lattice_constants_A": [3.995, 3.995, 3.995], "energy_J_m2": 0.067, "excess_volume_A3_per_A2": 0.03, "repeat's_area_A2": 6.9, "the_boundary's_plane_is": "a mirror", "disturbed_atoms_per_nm2": 14.5, "net_bonds_missing_per_nm2": 0.0, "shortest_distances_A": {"bicrystal": {"Al–Al": 2.82}, "bulk": {"Al–Al": 2.82}}}, "structure_at_7.24_guests_per_nm2": {"guest's_place_among_the_atoms_between_counted_from_0": 8, "repeat_in_the_plane_A": [[2.8246, 0.0, 0.0], [0.0, 4.8924, 0.0]], "lower_crystal": {"fills_the_heights_below_A": 3.45, "vectors_A": [[1.4123, -2.4462, 0.0], [2.8246, 0.0, 0.0], [1.4123, -0.8154, 2.3063]], "atoms_A": [["Al", 2.123, 3.709, 6.91]]}, "atoms_between_A": [["Al", 0.71, 4.529, 4.599], ["Al", 2.123, 2.08, 4.608], ["Al", 2.123, 3.722, 6.911], ["Al", 0.71, 1.267, 6.916], ["Al", 0.71, 2.889, 9.179], ["Al", 2.123, 0.455, 9.216], ["Al", 0.71, 4.509, 11.455], ["Al", 2.123, 2.241, 11.52], ["O", 0.71, 1.276, 12.335], ["Al", 0.71, 1.258, 14.273], ["Al", 2.123, 3.725, 14.29], ["Al", 2.123, 2.072, 16.614], ["Al", 0.71, 4.522, 16.624], ["Al", 0.71, 2.885, 18.915], ["Al", 2.123, 0.445, 18.924], ["Al", 0.71, 1.263, 21.217], ["Al", 2.123, 3.708, 21.213], ["Al", 2.123, 2.084, 23.52], ["Al", 0.71, 4.533, 23.52]], "upper_crystal": {"fills_the_heights_above_A": 24.677, "vectors_A": [[-1.4123, 2.4462, 0.0], [-2.8246, 0.0, 0.0], [-1.4123, 0.8154, 2.3063]], "atoms_A": [["Al", 0.71, 1.274, 21.218]]}}, "notes_on_the_results": {"doubts": ["In r²SCAN the guest hardly binds to this boundary, if at all, so it wouldn't gather there. Its site lies 1.7 Å from the plane."]}, "run_times": ["r²SCAN relaxation between two leads, in our DFT code, 2 runs (15 to 31 atoms): 4 to 32 s each on 16 vCPUs (AMD EPYC, AMD EPYC 9755).", "r²SCAN relaxation of a bicrystal and its third vector, in our DFT code, 2 runs (144 to 145 atoms): 11 to 14 s each on one H100.", "r²SCAN relaxation between two leads, in our DFT code, 2 runs (76 to 169 atoms): 11 to 13 s each on one H100.", "r²SCAN transmission in our DFT code, 2 runs (116 to 265 atoms): 71 to 305 s each on one H100.", "PBEsol transmission in our DFT code, 2 runs (116 to 265 atoms): 72 to 208 s each on one H100.", "LAK transmission in our DFT code, 2 runs (116 to 265 atoms): 83 to 314 s each on one H100.", "r²SCAN transmission in our DFT code, 2 runs (23 to 47 atoms): 59 to 277 s each on 16 vCPUs (AMD EPYC 9755).", "PBEsol transmission in our DFT code, 2 runs (23 to 47 atoms): 174 to 217 s each on 16 vCPUs (AMD EPYC 9755, Intel Xeon).", "LAK transmission in our DFT code, 2 runs (23 to 47 atoms): 64 to 289 s each on 16 vCPUs (AMD EPYC 9755, Intel Xeon 6975P-C).", "r²SCAN relaxation of a bicrystal and its third vector, in our DFT code, 4 runs (24 to 61 atoms): 35 to 111 s each on 16 vCPUs (Intel Xeon)."]}